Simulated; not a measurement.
{"formula": "NaSmP2S6", "space_group": "P2_1/c", "property": "relaxed structure and ground state", "method": {"name": "LDA", "program": "our DFT code", "in_general": "The crystal is relaxed with density functional theory in our DFT code, a plane-wave PAW code, using LDA, the local density approximation, with spin. DFT starts from a learned potential's guess (PET-MAD or PET-OMat) where that lies near the starting structure, and from the starting structure too where the guess goes far. A few collinear magnetic orders are tried wherever a moment survives, and the relaxation keeps the starting symmetry unless such an order lowers it. All this is at 0 K, for perfectly ordered crystals, without zero-point energy, spin–orbit coupling, a Hubbard U or long-range dispersion forces.", "caveats": ["Sm's empty 4f level may really lie below the conduction band, and narrow the gap.", "Holding 4f in the core can leave false steps in formation energy against La and Lu, which keep it in the valence. We haven't measured them in LDA. A frozen 4f shell overstates the lanthanides' contraction. In our r²SCAN tests against measured cells, insulators' volumes were typically 2% too large with Pr or Nd and 1 to 2% too small with Dy to Tm, against 0.5% too large with Y, La or Lu.", "Its PAW files were made for PBE, and in tests two programs' LDA formation energies typically differed by 0.01 eV per atom, and by 0.02 in oxides.", "Our PAW files hold the 4f electrons of Sm in the core, as those of a trivalent ion, so its 4f moments and levels are left out unless a method treats that shell by name."]}, "notes": ["Sm is calculated as trivalent, with its 4f electrons held in the core, so their moment and levels are left out. Its PAW file is pslibrary's, regenerated by Quantum ESPRESSO 7.5's atomic code with an added f projector that was set by agreement with VASP.", "Holding 4f in the core can leave false steps in formation energy against La and Lu, which keep it in the valence. We haven't measured them in LDA. A frozen 4f shell overstates the lanthanides' contraction. In our r²SCAN tests against measured cells, insulators' volumes were typically 2% too large with Pr or Nd and 1 to 2% too small with Dy to Tm, against 0.5% too large with Y, La or Lu. Sm's empty 4f level may really lie below the conduction band, and narrow the gap."], "values": {"volume_Å3_per_atom": 20.46, "density_g_per_cm3": 3.47, "formation_energy_eV_per_atom": -0.982, "band_gap_eV": 2.59, "least_direct_gap_eV": 2.69, "magnetic_order_without_4f_moments": "none"}, "structure": {"cell": {"a": 11.32, "b": 7.206, "c": 10.808, "beta": 111.81}, "sites": [["Na", "4e", 0.1429, 0.1105, 0.375], ["Sm", "4e", 0.3429, 0.6106, 0.5872], ["P", "4e", 0.1894, 0.6162, 0.2449], ["P", "4e", 0.3241, 0.1041, 0.7481], ["S", "4e", 0.0868, 0.5045, 0.3415], ["S", "4e", 0.112, 0.6996, 0.0542], ["S", "4e", 0.2116, 0.2029, 0.1268], ["S", "4e", 0.3062, 0.679, 0.8504], ["S", "4e", 0.4091, 0.1912, 0.9395], ["S", "4e", 0.4519, 0.5244, 0.1842]], "relaxed_in": "LDA", "starting_structure": "a measured one from the Crystallography Open Database", "before_relaxation": {"space_group": "P2_1/c", "cell": {"a": 11.579, "b": 7.299, "c": 11.072, "beta": 111.3}, "sites": [["Na", "4e", 0.1397, 0.109, 0.3791], ["Sm", "4e", 0.3461, 0.6099, 0.5906], ["P", "4e", 0.1927, 0.6145, 0.2493], ["P", "4e", 0.3232, 0.1036, 0.7495], ["S", "4e", 0.0879, 0.5068, 0.3385], ["S", "4e", 0.1191, 0.7004, 0.0651], ["S", "4e", 0.216, 0.2029, 0.1333], ["S", "4e", 0.307, 0.6853, 0.8547], ["S", "4e", 0.407, 0.1877, 0.9356], ["S", "4e", 0.4491, 0.5197, 0.1857]]}}, "measured": ["Measured at an unlisted temperature: a = 11.579 Å, b = 7.299 Å, c = 11.072 Å and β = 111.30° (Goh et al., Journal of Solid State Chemistry 160, 195, 2001; COD 1526110). The relaxed volume is 6.1% smaller. In the measured cell, the relaxed fractional coordinates put every atom within 0.12 Å of its measured place."], "notes_on_the_results": {"notes": ["Relaxed NaSmP₂S₆: space group P2_1/c, 40 atoms in the primitive cell, 20.46 Å³ per atom, 3.47 g/cm³", "Neighbours: Na has 8 S at 2.86 to 3.31 Å [1 more S at 3.96 Å]. Sm has 9 S at 2.82 to 3.21 Å. P1 and P2 have 3 S at 2.00 to 2.04 Å and 1 P at 2.19 Å. S1 has 1 P at 2.00 Å, 2 Na at 2.88 and 2.90 Å and 1 Sm at 3.21 Å. S2 and S3 have 1 P at 2.01 Å, 1 Sm at 2.82 to 2.85 Å and 2 Na at 2.87 to 3.31 Å. S4 and S5 have 1 P at 2.03 Å, 1 Na at 2.86 to 3.17 Å and 2 Sm at 2.87 to 3.06 Å. S6 has 1 P at 2.04 Å and 2 Sm at 2.86 and 2.93 Å. The shortest Sm–P distance is 3.45 Å and Na–P 3.49 Å.", "Formation energy: −0.982 eV per atom, from bcc Na (space group Im-3m), rhombohedral Sm (space group R-3m), black P (space group Cmce; measured enthalpies usually start from red P or else from white P, which lies higher) and orthorhombic S₈ (space group Fddd).", "Magnetism: no moments survive from a start with parallel spins. Sm's 4f moment is left out, since its 4f electrons are held in the core.", "Band gap (LDA): 2.59 eV, indirect, from a point near k = (0.33, 0.33, −0.42) to a point near k = (0.11, 0, −0.25). The least direct gap is 2.69 eV, at a point near k = (0.05, 0, −0.12). Here k is in the reciprocal axes of the conventional cell."]}, "run_times": {"this_calculation": ["The learned potential PET-OMat, first guess at the structure, which DFT may not use (40 atoms): 16 s on 4 vCPUs (AMD EPYC).", "Our DFT code, LDA single point, 2 runs (40 atoms): 24 s (48 k-points) and 71 s (18 k-points, spin-polarised) on 16 vCPUs (Intel Xeon).", "Our DFT code, LDA relaxation (40 atoms, 18 k-points, 9 steps): 83 s on 16 vCPUs (Intel Xeon).", "Our DFT code, LDA single point with band energies, 3 runs (40 atoms, 18 k-points): from 23 s (bands at 11 k-points) to 71 s (bands at 61 k-points) on 16 vCPUs (Intel Xeon), summing to 2.2 min.", "Together these used 84 vCPU-minutes."]}}